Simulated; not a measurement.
{"formula": "Rb2WMoN4", "space_group": "I-4", "property": "relaxed structure and formation energy", "method": {"name": "r²SCAN", "program": "dft", "known_error": "On compounds other than oxides and halides in our tests, it missed measured formation enthalpies by 0.06 eV per atom and volumes by 1.6% on average. Its competing phases and elements may have used any of our builds. Put on one zero, their energies agreed within 0.13 meV per atom in nine of ten, but about one magnetic run in fifty ended in another state."}, "notes": ["A learned potential took the relaxation's first steps, and DFT finished it. No distortion of lower symmetry was looked for, except any that an order of spins or orbitals brings, so the crystal may be unstable against one.", "The values with spin–orbit coupling rest on a further run, with no atom moved and the spins started along c. All the others leave it out.", "The hull is built from a list of measured and predicted phases of these elements, in the same method. Most of those were relaxed by a learned potential and then loosely by DFT, which in a few left the potential's cell as it was.", "In our tests the cohesive energies of 22 transition metals missed by 0.4 eV per atom on average, and a compound carries its elements' errors in proportion.", "The states at the Fermi level are averaged over about 0.1 eV.", "A label such as Rb1 counts that element's sites, in the structure's order.", "The formation energy is relative to bcc Rb, bcc W, bcc Mo and N₂ molecules.", "Our list of phases has no other structure of this formula, so none was compared."], "caution": "Some of these results are doubtful; see the notes after them.", "structure": {"cell": {"a": 6.001, "c": 8.622}, "sites": [["Rb", "2a", 0, 0, 0], ["Rb", "2c", 0, 0.5, 0.25], ["W", "2b", 0, 0, 0.5], ["Mo", "2d", 0, 0.5, 0.75], ["N", "8g", 0.0628, 0.2493, 0.6242]], "relaxed_in": "r²SCAN", "before_relaxation": {"source": "a calculated one from the Open Quantum Materials Database", "space_group": "I-4", "cell": {"a": 6.012, "c": 8.642}, "sites": [["Rb", "2a", 0, 0, 0], ["Rb", "2c", 0, 0.5, 0.25], ["W", "2b", 0, 0, 0.5], ["Mo", "2d", 0, 0.5, 0.75], ["N", "8g", 0.0691, 0.2502, 0.6236]]}}, "values": {"formation_energy_eV_per_atom": -0.556, "energy_above_hull_meV_per_atom": 65, "cohesive_energy_eV_per_atom": 4.84, "band_gap_eV": 0.0, "states_at_fermi_level_per_eV_per_atom": 0.38, "unenhanced_sommerfeld_coefficient_mJ_per_K2_per_mol_of_atoms": 0.9, "density_g_per_cm3": 5.42, "volume_Å3_per_atom": 19.41, "magnetic_order": "ferromagnetic", "kind_of_order_is_decided_in_this_method": false, "net_moment_μB_per_formula_unit": 0.47, "formation_energy_with_spin_orbit_eV_per_atom": -0.551, "band_gap_with_spin_orbit_eV": 0.0, "dimensions_of_bonding": 3, "is_polar": false, "nearest_neighbours_Å": {"W–N": 1.88, "Mo–N": 1.89, "Rb–N": 3.21}, "neighbours": {"Rb1": "8 N (4 at 3.21 and 4 at 3.59 Å) [4 more N at 3.85 Å]", "Rb2": "8 N (4 at 3.21 and 4 at 3.58 Å) [4 more N at 3.85 Å]", "W": "4 N at 1.88 Å [WN₄ tetrahedron]", "Mo": "4 N at 1.89 Å [MoN₄ tetrahedron]", "N": "1 W at 1.88 Å, 1 Mo at 1.89 Å (W–N–Mo 157°) and 4 Rb (2 at 3.21, 1 at 3.58 and 1 at 3.59 Å)"}, "shortest_distances_of_other_pairs_Å": {"Rb–Rb": 3.69, "Rb–W": 3.69, "Rb–Mo": 3.69, "W–Mo": 3.69}, "lowest_mixture_of_other_formulas": [{"formula": "Rb19W12N30", "space_group": "R-3", "share_of_atoms": 0.635, "formation_energy_eV_per_atom": -0.644, "structure_is_by_analogy": true}, {"formula": "Mo5N6", "space_group": "P6_3/mcm", "share_of_atoms": 0.201, "formation_energy_eV_per_atom": -0.595, "structure_is_by_analogy": true}, {"formula": "Rb10Mo6N15", "space_group": "R-3c", "share_of_atoms": 0.162, "formation_energy_eV_per_atom": -0.574, "structure_is_by_analogy": true}, {"formula": "Mo", "share_of_atoms": 0.003}], "energy_above_that_mixture_meV_per_atom": 65}, "notes_on_the_results": {"notes": ["Through its 4 N, W shares corners with 4 Mo. Through its 4 N, Mo shares corners with 4 W. That count leaves out Rb.", "The magnetic order is undecided, since the lowest states are too close to rank with confidence. DFT often gives a metal weak moments that the real one lacks, so this one's may not be real.", "Its states at the Fermi level have no value with spin–orbit coupling, since the ground state and the further runs with it and without it don't all have the same net moment, which may or may not be the coupling's doing."]}, "run_times": {"relaxation_and_ground_state": ["The learned potential PET-MAD, first guess at the structure, which DFT may not use (8 atoms): 11 s on 4 vCPUs (AMD EPYC).", "r²SCAN single point, 15 runs (8 atoms): from 12 s (6×6×6 k-mesh, light settings) to 70 s (6×6×6 k-mesh, spin-polarised, light settings) on 4 vCPUs (Intel Xeon), summing to 7.0 min.", "r²SCAN single point, 5 runs (spin-polarised): from 6 s (8 atoms, 8×8×8 k-mesh) to 62 s (16 atoms, 108 k-points, light settings) on 16 vCPUs, summing to 2.8 min.", "r²SCAN relaxation (8 atoms, 288 k-points, spin-polarised, 6 steps): 29 s on 16 vCPUs (Intel Xeon).", "r²SCAN single point with band energies (8 atoms, 8×8×8 k-mesh, bands at 209 k-points, spin-polarised): 31 s on 16 vCPUs (Intel Xeon).", "r²SCAN single point with density of states (8 atoms, 5×5×5 k-mesh, 10×10×10 k-mesh for the density of states, spin-polarised): 31 s on 16 vCPUs (Intel Xeon).", "r²SCAN+SOC single point with density of states (8 atoms, 5×5×5 k-mesh, 10×10×10 k-mesh for the density of states): 69 s on 16 vCPUs (Intel Xeon).", "Together these used 1.9 vCPU-hours."]}}